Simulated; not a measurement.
{"formula": "NaMoF4", "space_group": "P2_1/c", "property": "band gap", "method": {"name": "HSE06, without phonons or spin–orbit coupling", "program": "dft", "known_error": "In our one test on a magnet of a 4d or 5d metal HSE06's gap was about 2 eV wider than the measured one, and in 44 magnetic insulators of 3d metals it missed by 0.7 eV on average."}, "notes": ["Excitations within a partly filled d shell can absorb light far below this gap.", "An atomic sphere holds only a third to three quarters of a 4d or 5d ion's spin.", "Coordinates of k are in the reciprocal axes of the conventional cell.", "The remaining notes are on the crystal's structure and ground state.", "The gap in r²SCAN+U may be too narrow, but a U on Mo or W can also open a gap in a crystal that is really a metal.", "r²SCAN+U can choose the wrong magnetic order, or give one to a crystal that really has none."], "caution": "The crystal's structure or ground state is in some doubt; see the notes after the results.", "structure": {"cell": {"a": 7.949, "b": 5.56, "c": 7.712, "beta": 99.43}, "sites": [["Na", "4e", 0.1533, 0.2412, 0.3565], ["Mo", "4e", 0.3293, 0.7453, 0.1938], ["F", "4e", 0.1051, 0.5762, 0.192], ["F", "4e", 0.2106, 0.0504, 0.1043], ["F", "4e", 0.3264, 0.6041, 0.9419], ["F", "4e", 0.4354, 0.0796, 0.805]], "relaxed_in": "r²SCAN+U (U = 2.7 eV on Mo)", "starting_structure": "a guess, made by putting other elements into another crystal's structure, and relaxing or resizing it with learned potentials"}, "values": {"band_gap_eV": 4.05, "gap_type": "direct", "valence_top_at": "zone-boundary point k = (0.5, 0, 0)", "conduction_bottom_at": "zone-boundary point k = (0.5, 0, 0)", "least_direct_gap_eV": 4.05, "sizes_of_the_largest_moments_within_atomic_spheres_μB": {"Mo": 1.68}}, "ground_state": {"method": "r²SCAN+U", "program": "dft", "energy_above_hull_meV_per_atom": 0, "band_gap_eV": 4.13, "magnetic_order": "antiferromagnetic"}, "notes_on_the_results": {"notes": ["The valence bands are as high at the zone-boundary point k = (0.5, 0.5, 0), to within 0.01 eV.", "The remaining notes are on the crystal's structure and ground state.", "The crystal's relaxation moved far from the starting structure."]}, "run_times": {"this_property": ["HSE06 single point with band energies (24 atoms, 18 k-points, bands at 7 k-points, spin-polarised): 93 s on 16 vCPUs (Intel Xeon).", "PBEsol+U single point (24 atoms, 12 k-points, spin-polarised): 25 s on 4 vCPUs (Intel Xeon).", "HSE06 single point (24 atoms, 18 k-points, spin-polarised): 52 s on 16 vCPUs (Intel Xeon).", "Together these used 40 vCPU-minutes."]}}